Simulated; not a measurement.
{"formula": "Pr5Ni19", "space_group": "R-3m", "property": "orbital make-up of the electronic states", "method": {"name": "r²SCAN, with Löwdin's projections of the states", "program": "our DFT code", "known_error": "In our tests on 61 crystals, our DFT code and VASP agreed within 0.05 eV on a centre and 1 point on a share nine times in ten, but another choice of orbitals often changes a share by 10 to 60% of itself, and typically moves a centre by 0.1 eV, or by 0.3 for an early metal's d and 0.7 for a metal's p."}, "notes": ["Our DFT code projects the states on free atoms' orbitals, made orthogonal by Löwdin's method, and our own script averages over energy, so counts and shares are approximate.", "A shell's centre is the mean energy of the middle 80% of its filled states, over all its element's atoms, and its marks are the means around their 10% and 90% points. Its count includes its share of the bonds, so a formally empty shell has one too.", "Energies are from the Fermi level, and states are counted down to −12 eV, or −17 for Pr 5d. A shell may have gaps between its marks, so its centre is a mean and needn't be a level. Weight in a distant band can pull a mark far out, and the centre too.", "Densities of states are of both spins, and are converged to about 5%, except beside narrow peaks and in dips. Those at the Fermi level are averaged over about 0.1 eV, so beside a steep edge they take in its tail.", "The rest of the states lies in shells that aren't named, such as most elements' outer s, or in no orbital, as between the atoms. Most metals' empty p shells aren't projected on, so their neighbours' counts and shares take in part of that weight.", "The d shell of Pr is wide enough to take in part of the neighbours' states, so its weight in the filled states and at the Fermi level can be too high.", "The remaining notes are on the crystal's structure and ground state.", "Pr is calculated as trivalent, with its 4f electrons held in the core, so their moment and levels are left out. Its PAW file is pslibrary's, regenerated with an added f projector that was set by agreement with VASP.", "r²SCAN can give a metal moments that are too large, or that the real one lacks, and can choose the wrong order."], "caution": "The crystal's structure or ground state is in some doubt; see the notes after the results.", "structure": {"cell": {"a": 4.98, "c": 48.286}, "sites": [["Pr", "3a", 0, 0, 0], ["Pr", "6c", 0, 0, 0.0782], ["Pr", "6c", 0, 0, 0.1514], ["Ni", "3b", 0, 0, 0.5], ["Ni", "6c", 0, 0, 0.2515], ["Ni", "6c", 0, 0, 0.3333], ["Ni", "6c", 0, 0, 0.4148], ["Ni", "18h", 0.1666, 0.8334, 0.2927], ["Ni", "18h", 0.166, 0.834, 0.4554]], "relaxed_in": "r²SCAN", "starting_structure": "a calculated one from the Materials Project"}, "values": {"filled_shells": {"Pr 5d": {"electrons_per_atom": 2.6, "centre_eV": -2.76, "lower_mark_eV": -4.8, "upper_mark_eV": -0.9}, "Ni 3d": {"electrons_per_atom": 8.8, "centre_eV": -1.89, "lower_mark_eV": -3.4, "upper_mark_eV": -0.6}}, "states_at_the_fermi_level_per_eV_per_atom": 0.7, "mean_states_per_eV_per_atom_in_ranges_from_the_fermi_level": {"−1.5 to 0 eV": 2.0, "−0.3 to 0 eV": 0.77, "0 to 0.3 eV": 0.78, "0 to 1.5 eV": 0.65}, "shares_at_the_fermi_level_percent": {"Ni 3d": 74, "Pr 5d": 11, "the rest": 15}, "states_at_the_fermi_level_per_eV_per_atom_of_its_element": {"Pr 5d": 0.37, "Ni 3d": 0.65}}, "ground_state": {"method": "r²SCAN", "program": "our DFT code", "energy_above_hull_meV_per_atom": 0, "magnetic_order_without_4f_moments": "ferromagnetic", "kind_of_order_is_decided_in_this_method": false}, "notes_on_the_results": {"notes": ["Within 1.5 eV of the Fermi level the density of states, per eV and atom and averaged over about 0.1 eV, is highest (3.02) at −1.05 eV. Within 1.5 eV of the Fermi level it is lowest (0.45) at +0.65 eV.", "The remaining notes are on the crystal's structure and ground state.", "The magnetic order is undecided, since the lowest states are too close to rank with confidence."]}, "run_times": {"this_property": ["Our DFT code, r²SCAN single point with density of states (24 atoms, 8×8×8 k-mesh, 15×15×15 k-mesh for the density of states, spin-polarised): 14 min on 16 vCPUs (Intel Xeon)."]}}